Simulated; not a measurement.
{"formula": "Ba6Te2Se3S", "space_group": "C2/m", "property": "relaxed structure and formation energy", "method": {"name": "r²SCAN+rVV10", "program": "dft"}, "notes": ["A learned potential took the relaxation's first steps, and DFT finished it. No distortion of lower symmetry was looked for, except any that an order of spins or orbitals brings, so the crystal may be unstable against one.", "The values with spin–orbit coupling rest on a further run, with no atom moved. All the others leave it out.", "The hull is built from a list of measured and predicted phases of these elements, in the same method. Most of those were relaxed by a learned potential and then loosely by DFT, which in a few left the potential's cell as it was.", "A label such as Ba1 counts that element's sites, in the structure's order.", "Our list of phases has no other structure of this formula, so none was compared.", "The gap in r²SCAN+rVV10 is typically 20 to 30% too narrow, by our tests.", "With spin–orbit coupling a gap in r²SCAN+rVV10 is usually too narrow, so it needn't be nearer the real one than the gap without."], "structure": {"cell": {"a": 20.69, "b": 4.741, "c": 9.51, "beta": 103.29}, "sites": [["Ba", "4i", 0.1621, 0, 0.0928], ["Ba", "4i", 0.1635, 0, 0.5714], ["Ba", "4i", 0.4968, 0, 0.7406], ["Te", "4i", 0.3336, 0, 0.1673], ["Se", "2a", 0, 0, 0], ["Se", "4i", 0.3327, 0, 0.6639], ["S", "2c", 0, 0, 0.5]], "relaxed_in": "r²SCAN+rVV10", "before_relaxation": {"source": "a calculated one from the Alexandria database", "space_group": "C2/m", "cell": {"a": 20.927, "b": 4.79, "c": 9.622, "beta": 103.28}, "sites": [["Ba", "4i", 0.162, 0, 0.0922], ["Ba", "4i", 0.1633, 0, 0.5715], ["Ba", "4i", 0.4971, 0, 0.7405], ["Te", "4i", 0.3335, 0, 0.1676], ["Se", "2a", 0, 0, 0], ["Se", "4i", 0.3331, 0, 0.6642], ["S", "2c", 0, 0, 0.5]]}}, "values": {"formation_energy_eV_per_atom": -2.283, "energy_above_hull_meV_per_atom": 27, "cohesive_energy_eV_per_atom": 4.75, "band_gap_eV": 2.01, "gap_is_direct": false, "least_direct_gap_eV": 2.09, "density_g_per_cm3": 4.93, "volume_Å3_per_atom": 37.83, "magnetic_order": "none", "formation_energy_with_spin_orbit_eV_per_atom": -2.281, "band_gap_with_spin_orbit_eV": 1.82, "least_direct_gap_with_spin_orbit_eV": 1.91, "dimensions_of_bonding": 3, "is_polar": false, "nearest_neighbours_Å": {"Ba–Se": 3.27, "Ba–S": 3.29, "Ba–Te": 3.42}, "neighbours": {"Ba1": "3 Se (1 at 3.27 and 2 at 3.30 Å) and 3 Te (2 at 3.44 and 1 at 3.45 Å) [BaSe₃Te₃ octahedron, angles 87 to 93°]", "Ba2": "3 Se (2 at 3.27 and 1 at 3.41 Å), 1 S at 3.29 Å and 2 Te at 3.42 Å [BaSe₃STe₂ octahedron]", "Ba3": "3 Se (1 at 3.30 and 2 at 3.41 Å), 2 S at 3.31 Å and 1 Te at 3.42 Å [BaSe₃S₂Te octahedron]", "Te": "6 Ba (3 at 3.42, 2 at 3.44 and 1 at 3.45 Å)", "Se1": "6 Ba (2 at 3.27 and 4 at 3.41 Å)", "Se2": "6 Ba (2 at 3.27, 3 at 3.30 and 1 at 3.41 Å)", "S": "6 Ba (2 at 3.29 and 4 at 3.31 Å)"}, "lowest_mixture_of_other_formulas": [{"formula": "BaSe", "space_group": "Fm-3m", "share_of_atoms": 0.5, "formation_energy_eV_per_atom": -2.395, "structure_is_from": "the Materials Project"}, {"formula": "BaTe", "space_group": "Fm-3m", "share_of_atoms": 0.333, "formation_energy_eV_per_atom": -2.114, "structure_is_from": "the Materials Project"}, {"formula": "BaS", "space_group": "Fm-3m", "share_of_atoms": 0.167, "formation_energy_eV_per_atom": -2.448, "structure_is_from": "the Materials Project"}], "energy_above_that_mixture_meV_per_atom": 27}, "notes_on_the_results": {"notes": ["Through its 3 Te and 3 Se, Ba1 shares edges with 12 Ba, and corners with 6 Ba (Ba–Se/Te–Ba 177 to 180°). Through its 2 Te, 3 Se and 1 S, Ba2 shares edges with 12 Ba, and corners with 6 Ba (Ba–Se/S/Te–Ba 177 to 180°). Through its 1 Te, 3 Se and 2 S, Ba3 shares edges with 12 Ba, and corners with 6 Ba (Ba–S/Se/Te–Ba 177 to 180°).", "The formation energy is relative to bcc Ba, trigonal Te, trigonal Se and orthorhombic S₈.", "No moments survive from a start with parallel spins.", "The band gap is indirect, from Γ to the zone-boundary point k = (1, 0, 0). The least direct gap lies at the zone-boundary point k = (1, 0, 0). Here k is in the reciprocal axes of the conventional cell."], "on_the_method": {"known_error": "On compounds with a large volume per atom in our tests, it missed measured formation enthalpies by 0.06 eV per atom and volumes by 1.7% on average. Its competing phases and elements may have used any of our builds. Put on one zero, their energies agreed within 0.13 meV per atom in nine of ten, but about one magnetic run in fifty ended in another state."}}, "run_times": {"relaxation_and_ground_state": ["The learned potential PET-MAD, first guess at the structure, which DFT may not use (12 atoms): 15 s on 4 vCPUs (Intel Xeon).", "r²SCAN+rVV10 single point, 2 runs (12 atoms): 11 s (15 k-points) and 18 s (25 k-points, spin-polarised) on 4 vCPUs (AMD EPYC).", "r²SCAN+rVV10 relaxation, 2 runs (12 atoms): 9 s (25 k-points, 5 steps) and 12 s (96 k-points, 2 steps) on 16 vCPUs (AMD EPYC).", "r²SCAN+rVV10 single point with band energies, 2 runs (12 atoms, 24 k-points): 11 s (bands at 45 k-points) and 15 s (bands at 74 k-points) on 16 vCPUs (AMD EPYC).", "r²SCAN+rVV10 single point with band energies (12 atoms, 24 k-points, bands at 11 k-points): 15 s on 4 vCPUs (AMD EPYC).", "r²SCAN+rVV10+SOC single point with band energies, 2 runs (12 atoms, 15 k-points): 14 s (bands at 11 k-points) and 21 s (with a search for the band edges over many further k-points) on 16 vCPUs (AMD EPYC).", "Together these used 26 vCPU-minutes."]}}